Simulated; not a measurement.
{"formula": "RbK2GeF8", "space_group": "P2/m", "property": "band gap", "method": {"name": "HSE06, without phonons or spin–orbit coupling", "program": "dft", "known_error": "We have no test on such magnets, and in our tests on 44 magnetic insulators of 3d metals HSE06 missed the measured gap by 0.7 eV on average."}, "notes": ["Whether the gap is direct is judged in the zone of the magnetic cell, which is twice as large as the crystal's primitive cell and folds its bands.", "The remaining notes are on the crystal's structure and ground state.", "r²SCAN can choose the wrong magnetic order, or give one to a crystal that really has none."], "structure": {"cell": {"a": 4.755, "b": 5.537, "c": 7.595, "beta": 106.83}, "sites": [["Rb", "1a", 0, 0, 0], ["K", "2n", 0.402, 0.5, 0.7001], ["Ge", "1c", 0, 0, 0.5], ["F", "2m", 0.3127, 0, 0.7056], ["F", "2n", 0.1966, 0.5, 0.9857], ["F", "4o", 0.1639, 0.2322, 0.3953]], "relaxed_in": "r²SCAN", "starting_structure": "a calculated one from the Alexandria database"}, "values": {"band_gap_eV": 4.55, "gap_type": "indirect, but nearly direct", "least_direct_gap_eV": 4.56, "sizes_of_the_largest_moments_within_atomic_spheres_μB": {"F": 0.48}}, "ground_state": {"method": "r²SCAN", "program": "dft", "energy_above_hull_meV_per_atom": 17, "band_gap_eV": 2.61, "magnetic_order": "antiferromagnetic"}, "run_times": {"this_property": ["HSE06 single point with band energies (24 atoms, 24 k-points, bands at 5 k-points, spin-polarised): 96 s on 16 vCPUs (Intel Xeon)."]}}